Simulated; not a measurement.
{"formula": "C3H8O6P2Zn", "space_group": "P2_1/c", "property": "band gap under pressure", "method": {"name": "r²SCAN+rVV10, from cells of slightly less and more volume with the shape and atoms relaxed, at 0 K", "program": "dft", "known_error": "In our tests of r²SCAN on nine mostly stiff crystals without moments, the gap's dE/d ln V was on average 1.0 eV from the measured one and its dE/dP 7 meV per GPa, though a soft crystal's error per GPa can be many times that."}, "notes": ["Its molecules, chains or layers are only weakly bound to one another, so the modulus, and any slope per GPa, is rough.", "The remaining notes are on the crystal's structure and ground state.", "The gap in r²SCAN+rVV10 is typically 20 to 30% too narrow, by our tests."], "values": {"gap_slope_with_pressure_meV_per_GPa": 78.7, "gap_slope_with_log_volume_eV": -1.9, "least_direct_gap_slope_with_log_volume_eV": -1.6, "hydrostatic_bulk_modulus_GPa": 24.1}, "structure": {"cell": {"a": 8.584, "b": 4.99, "c": 19.429, "beta": 114.15}, "sites": [["Zn", "4e", 0.1257, 0.0798, 0.1906], ["H", "4e", 0.1102, 0.1566, 0.5182], ["H", "4e", 0.1246, 0.7039, 0.4657], ["H", "4e", 0.1319, 0.1127, 0.3884], ["H", "4e", 0.3323, 0.1858, 0.5549], ["H", "4e", 0.3477, 0.7086, 0.5091], ["H", "4e", 0.355, 0.1139, 0.4336], ["H", "4e", 0.4632, 0.0249, 0.8615], ["H", "4e", 0.4661, 0.1013, 0.3121], ["C", "4e", 0.2286, 0.0405, 0.5412], ["C", "4e", 0.2354, 0.6625, 0.9834], ["C", "4e", 0.2431, 0.5176, 0.9156], ["P", "4e", 0.2534, 0.7332, 0.8441], ["P", "4e", 0.2502, 0.6086, 0.1286], ["O", "4e", 0.0962, 0.5932, 0.3088], ["O", "4e", 0.1276, 0.6574, 0.6115], ["O", "4e", 0.2379, 0.0989, 0.6825], ["O", "4e", 0.2896, 0.5641, 0.7865], ["O", "4e", 0.4161, 0.5916, 0.3896], ["O", "4e", 0.438, 0.7332, 0.1655]], "relaxed_in": "r²SCAN+rVV10", "starting_structure": "a measured one from the Crystallography Open Database"}, "ground_state": {"method": "r²SCAN+rVV10", "program": "dft", "energy_above_hull_meV_per_atom": 41, "band_gap_eV": 5.79, "magnetic_order": "none"}, "notes_on_the_results": {"notes": ["With 2% less and more volume (steps of 0.02 in ln V), and the shape and atoms relaxed, the pressure changes by +0.50 and −0.46 GPa, which is a bulk modulus of 24.1 GPa. Each 1% of volume changes a by −0.03%, b by 0.55% and c by 0.19%, and the angles too.", "The r²SCAN+rVV10 gap changes by +39 meV when squeezed and by −37 meV when stretched, so dE/d ln V is −1.90 eV and dE/dP is 78.7 meV per GPa.", "The least direct gap changes by +32 meV when squeezed and by −32 meV when stretched, so its dE/d ln V is −1.60 eV and its dE/dP is 66.5 meV per GPa."]}, "run_times": {"this_property": ["r²SCAN+rVV10 relaxation in a fixed cell, 9 runs (80 atoms, 70 k-points): from 44 s to 3.1 min (both of those: 5 steps) on 16 vCPUs, summing to 13 min.", "r²SCAN+rVV10 single point with band energies, 3 runs (80 atoms, 12 k-points, bands at 25 k-points): 16 to 20 s each on 16 vCPUs (AMD EPYC), summing to 55 s.", "Together these used 3.6 vCPU-hours."]}}